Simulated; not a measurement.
{"formula": "BaCoIrGe2", "space_group": "I-4m2", "property": "plasma frequency and Fermi velocity", "method": {"name": "r²SCAN", "program": "The DFT code and BoltzTraP2 26.3.1", "known_error": "In our tests on 28 metals, its plasma frequencies missed the measured ones by 13% in the median and were mostly too high, most of all in the magnets Fe and FeSn, at 1.7 and 2.6 times the measured."}, "notes": ["BoltzTraP2 interpolated the bands from 300 irreducible k-points. The sums over the Fermi surface are at 300 K, without spin–orbit coupling, averaged over magnetic domains. The plasma frequency is Drude's, unscreened. All electrons are taken to have one mean free path λ, which isn't calculated. Correlations that make electrons heavier are left out.", "These are the figures of the magnetic order that is given, and can change much with that order.", "The remaining notes are on the crystal's structure and ground state.", "r²SCAN puts the magnetic metals Cr, Fe and Co too low in energy beside many of their compounds, so one that has been made can seem unstable, most of all where that element is among its competing phases."], "caution": "The crystal's structure or ground state is in some doubt; see the notes after the results.", "structure": {"cell": {"a": 4.092, "c": 12.326}, "sites": [["Ba", "2a", 0, 0, 0], ["Co", "2c", 0, 0.5, 0.25], ["Ir", "2d", 0, 0.5, 0.75], ["Ge", "4e", 0, 0, 0.3503]], "relaxed_in": "r²SCAN", "starting_structure": "a calculated one from the Open Quantum Materials Database"}, "values": {"plasma_frequency_eV": 2.6, "rms_fermi_velocity_1e5_m_per_s": 4.61, "resistivity_times_mean_free_path_1e-16_ohm_m2": 34.6, "lowest_plasma_frequency_eV": 2.38, "highest_plasma_frequency_eV": 3.0, "resistivity_times_mean_free_path_along_best_axis_1e-16_ohm_m2": 29.1, "resistivity_times_mean_free_path_along_worst_axis_1e-16_ohm_m2": 38.3}, "ground_state": {"method": "r²SCAN", "program": "dft", "energy_above_hull_meV_per_atom": 40, "magnetic_order": "antiferromagnetic", "kind_of_order_is_decided_in_this_method": false}, "notes_on_the_results": {"notes": ["The plasma frequency is 2.38 eV in the ab plane and 3.00 along c, with a root mean square of 2.60. On their own k-mesh, these sums have 0.25 states per eV and atom at the Fermi level.", "The resistivity times λ is 38.3 × 10⁻¹⁶ Ω m² in the ab plane and 29.1 along c, with a harmonic mean of 34.6.", "The remaining notes are on the crystal's structure and ground state.", "The magnetic order is undecided, since the lowest states are too close to rank with confidence. Only some starts reach its moments, and DFT often gives such a metal moments that the real one lacks, so this one's may not be real."]}, "run_times": {"this_property": ["r²SCAN single point with band energies, 3 runs (10 atoms, 576 k-points, spin-polarised): from 75 s (bands at 109 k-points) to 1.7 min (bands at 320 k-points) on 16 vCPUs (AMD EPYC), summing to 4.5 min.", "BoltzTraP2, band interpolation and Boltzmann transport, 2 runs (10 atoms, 12 bands): 6 s (109 irreducible k-points) and 8 s (300 irreducible k-points) on 4 vCPUs (AMD EPYC).", "Together these used 74 vCPU-minutes."]}}